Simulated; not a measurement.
{"material": "rutile TiO₂ with 1 Sc for Ti and 1 Cl for O in 8 formula units, in the lowest arrangement found, stress-free", "wanted": "its permittivity, soft modes and gap, as a capacitor's dielectric", "series": ["rutile TiO₂ with 1 M for Ti and 1 Cl for O in 8 formula units, in the lowest arrangement found, stress-free: M changes", "rutile TiO₂ with 1 Sc for Ti in 8 formula units, made neutral, in the lowest arrangement found, stress-free: what makes it neutral changes", "rutile TiO₂ with n times 1 Sc for Ti and 1 Cl for O, in the lowest arrangement found, stress-free: the share changes"], "method": "Plane-wave PAW DFT in VASP 6.6.1 (a patched build, r10), at 0 K and without spin, in a neutral periodic cell, Ti₇ScO₁₅Cl. It has a cutoff of 600 eV, mostly the GW potentials, a correction for Pulay stress, and 16 k-points, moved a quarter of a step off Γ. The learned potential PET-MAD relaxed all 5 distinct arrangements of the added and missing atoms. It then searched for distortions from 184 shaken starts, and PBEsol relaxed its lowest 2 minima and went on from the lowest. The arrangements had two searches, of which the second and longer favoured symmetric ones, and replaced the first only if PBEsol put it 3 meV per formula unit lower. Each functional relaxed the atoms and the lattice itself, and went on downhill wherever a vibration at Γ was unstable, alone or with a strain, whose stiffness was taken from the learned potential. So only distortions with this cell's period were tried. Force constants are by central differences: along all 69 directions in PBEsol, and along the soft and polar ones (12 in r²SCAN+rVV10 and 12 in the LDA) in the others, with PBEsol's between the rest. Optical permittivities and Born charges are by perturbation theory, which VASP doesn't have for meta-GGAs. So each permittivity that is labelled r²SCAN+rVV10 has that functional's structure and forces, but PBEsol's optical part and Born charges on that structure. For fields of 1 MV/cm, the atoms are relaxed at fixed strain under the field's forces on their zero-field Born charges, with the symmetry that the field leaves. Gaps are on a finer mesh through Γ. A hybrid's is for the r²SCAN+rVV10 structure, as PBEsol's gap there plus the hybrid's change from it on a coarse mesh. The dielectric-dependent hybrid is PBE0 with its share of exact exchange set to 1 over PBEsol's mean optical permittivity there.", "definitions": "Permittivities are relative and at fixed strain, for one domain with classical ions at 0 K, and have no part from moving walls, hopping defects or carriers. a, b and c are the conventional axes of the ideal rutile structure, as this cell deforms them. Where it shears them, values along a, b and c are along the three perpendicular directions that lie nearest to them. A mean is a third of the trace. A numerical range is for every force constant being 0.1 eV/Å² stiffer or softer, and a permittivity is given as over a value where a direction that carries a dipole is too flat to resolve. The permittivity between two fields is the change in electric displacement over the change in field, each applied to the relaxed cell. An axis's soft mode is the lowest transverse vibration that gives at least a tenth of the ions' permittivity along it, or else the one that gives most. Where several give about a tenth, a slight change in the forces can change which that is. A negative frequency is an imaginary one. A polar distortion is one that allows a polarisation which the ions on their ideal sites wouldn't, and may be only a dopant's off-centring. Shifts are from the nearest ideal sites, less the anions' mean shift. Their polarisation has no part from the electrons, and includes that of the atoms that move around a dopant or vacancy, which isn't ferroelectricity. Space groups hold within 0.012 Å, and coordinations are Hoppe's effective ones. A cell's framework is the bonds of the cations on Ti's sites, up to 1.3 times each one's mean length. The cell counts as its phase while it keeps most of the ideal framework's bonds, gains few others, and keeps roughly its shape, so it may be tilted, distorted, or rebuilt around a dopant.", "known_errors": ["Against measurements, where the first method is judged by marks that were set beforehand. In these checks alone, a cell with any polar distortion counts as having a 1/ε of 0, since none of the measured crystals is ferroelectric.", "1/ε of rutile, anatase, SnO₂ and GeO₂ at room temperature, in r²SCAN+rVV10, PBEsol and the LDA: 7 values are off by a mean 27%, 31% and 21%, or with signs −23%, −31% and −19% (mark 20%). That misses.", "1/ε of rutile, titanates and BaZrO₃ under 50 K, in r²SCAN+rVV10, PBEsol and the LDA: 6 values are off by a mean 32%, 49% and 31%, or with signs −27%, −49% and −2.7% (mark 20%). That misses.", "1/ε between undoped oxides or their axes, in r²SCAN+rVV10, PBEsol and the LDA: 20 changes are off by 23%, 24% and 26% of their mean size (mark 50%); the sign is right in 20, 20 and 20 of 20 (mark 80%). That passes. Scored again afterwards, with each polar cell's own permittivity: 20 changes are off by 24%, 26% and 26% of their mean size; the sign is right in 20, 19 and 20 of 20.", "1/ε with doping or alloying, in rutile, perovskites and MgO, where Al in rutile has only a sign, in r²SCAN+rVV10, PBEsol and the LDA: 7 changes are off by 132%, 122% and 136% of their mean size (mark 50%); the sign is right in 8, 5 and 7 of 10 (mark 80%). That misses. Scored again afterwards, with each polar cell's own permittivity: 7 changes are off by 62%, 72% and 63% of their mean size; the sign is right in 8, 6 and 7 of 10.", "SrTiO₃'s permittivity between ±1 MV/cm at room temperature, from a fit that is probably extrapolated, and which of two directions in rutile a field lowers more, in r²SCAN+rVV10, PBEsol and the LDA: 1 value is off by 39%, 54% and 17%, or with signs 39%, 54% and 17% (mark 30%); the sign is right in 1, 1 and 1 of 1 (mark 100%). That misses.", "Undoped oxides' soft modes at room temperature, in r²SCAN+rVV10, PBEsol and the LDA: 11 values are off by a mean 17%, 27% and 15%, or with signs −14%, −27% and −9% (mark 15%). That misses.", "Undoped oxides' lattice constants at room temperature, in r²SCAN+rVV10, PBEsol and the LDA: 12 values are off by a mean 0.2%, 0.3% and 1.2%, or with signs −0.2%, −0.3% and −1.2% (mark 0.5%). That passes.", "Undoped oxides' optical permittivity, which for the first method is PBEsol's on its structure, in r²SCAN+rVV10, PBEsol and the LDA: 7 values are off by a mean 15%, 16% and 15%, or with signs 15%, 16% and 15% (mark 10%). That misses.", "Undoped oxides' gaps, mostly optical ones, in HSE06, the dielectric-dependent hybrid, r²SCAN+rVV10, PBEsol and the LDA: 18 values are off by a mean 8%, 6%, 29%, 42% and 40%, or with signs −2.6%, 3.0%, −29%, −42% and −40% (mark 10%); 11 changes are off by 38%, 20%, 38%, 48% and 43% of their mean size (mark 50%); the sign is right in 10, 11, 10, 9 and 10 of 11 (mark 80%). That passes.", "Undoped rutile TiO₂ is much too soft here. Its permittivity in r²SCAN+rVV10 is about 270 along a and 440 along c, against a measured 90 and 167 at room temperature, and 115 and 251 at 4 K (Samara and Peercy). So it probably turns polar too readily with strain or dopants. In PBEsol even the stress-free crystal distorts, by its vibration at (½, ½, ¼), which the real one doesn't.", "A ferroelectric cell's permittivity is that of one frozen domain. So a dopant or strain that makes it more polar can lower it here, and yet raise it at room temperature, by bringing the Curie point nearer. No such permittivity has a check against measurements.", "A finer k-mesh moved a soft mode's force constant by up to 0.1 eV/Å² in rutile, anatase and SrTiO₃, which is about 3% of a permittivity of 100, and 30% of one of 1,000. Equivalent axes can differ by as much. Four cases were repeated whole on finer meshes, which moved their gaps by under 1%.", "In the first 63 repeats in Quantum ESPRESSO, with other potentials, PBEsol's 1/ε differed by a median 3%. Soft crystals differed more: KTaO₃'s permittivity was about 330 here and 2,500 there, and BaO's 109 and 75.", "A doped cell is one arrangement, and not an average over them. So the arrangement, and the cell's shape, can decide the sign of a change, and of a trend with the share.", "The learned potential slightly favours polar forms. Of the first 135 cells that were searched again from another seed, two ended lower, by 1 and 4 meV per formula unit. "], "doubts": ["Some of these results are doubtful; see the notes after them."], "static_permittivity_along_a_b_c": {"r²SCAN+rVV10": [113, 95.0, 56.4], "PBEsol": [82.4, 72.2, 59.7], "LDA": [100, 82.4, 60.5]}, "mean_static_permittivity": {"r²SCAN+rVV10": 88.2, "PBEsol": 71.4, "LDA": 81.1}, "principal_static_permittivities": {"r²SCAN+rVV10": [28.8, 56.4, 179], "PBEsol": [28.5, 59.7, 126], "LDA": [33.7, 60.5, 149]}, "optical_permittivity_along_a_b_c": {"PBEsol on the r²SCAN+rVV10 structure": [6.41, 6.35, 7.26], "PBEsol": [6.34, 6.24, 7.23], "LDA": [6.58, 6.51, 7.43]}, "along a (the most polarisable axis in PBEsol)": {"static_permittivity's_numerical_range": {"r²SCAN+rVV10": [101, 133], "PBEsol": [77.9, 88.1], "LDA": [90.6, 117]}, "permittivity_between_fields_of_±1_MV_per_cm": {"r²SCAN+rVV10": 110, "PBEsol": 122, "LDA": 113}, "polarisation_gained_in_each_field_uC_per_cm2": {"r²SCAN+rVV10": [12.61, 6.68], "PBEsol": [15.5, 5.89], "LDA": [13.37, 6.49]}, "energy_stored_in_each_field_J_per_cm3": {"r²SCAN+rVV10": [3.07, 3.04], "PBEsol": [2.95, 2.77], "LDA": [3.09, 3.0]}}, "soft_mode_along_a_b_c_per_cm": {"r²SCAN+rVV10": [50, 50, 138], "PBEsol": [67, 67, 137], "LDA": [50, 50, 130]}, "its_share_of_the_ions'_permittivity": {"r²SCAN+rVV10": [0.45, 0.36, 0.21], "PBEsol": [0.27, 0.21, 0.23], "LDA": [0.41, 0.3, 0.24]}, "the_cell's_lowest_and_highest_optical_vibration_per_cm": {"PBEsol": [67, 790]}, "gap_eV": {"r²SCAN+rVV10": 2.38, "PBEsol": 2.03, "LDA": 1.9, "HSE06": 3.55, "dielectric-dependent hybrid": 3.36}, "dielectric-dependent_hybrid's_share_of_exact_exchange": 0.15, "space_group": {"r²SCAN+rVV10": "Cm, with a polar distortion", "PBEsol": "Cm, with a polar distortion", "LDA": "Cm, with a polar distortion"}, "a_b_c_A": {"r²SCAN+rVV10": [4.705, 4.709, 3.021], "PBEsol": [4.716, 4.723, 3.008], "LDA": [4.648, 4.656, 2.993]}, "angles_deg": {"r²SCAN+rVV10": [90.0, 90.0, 86.1], "PBEsol": [90.0, 90.0, 86.0], "LDA": [90.0, 90.0, 86.6]}, "volume_per_formula_unit_A3": {"r²SCAN+rVV10": 33.39, "PBEsol": 33.41, "LDA": 32.33}, "mean_polar_shift_of_Ti_along_a_b_c_A": {"r²SCAN+rVV10": [-0.083, -0.058, 0.0], "PBEsol": [-0.096, -0.056, 0.0], "LDA": [-0.076, -0.046, 0.0]}, "polarisation_of_the_ions'_shifts_by_formal_charges_uC_per_cm2": {"r²SCAN+rVV10": 16.0, "PBEsol": 17.4, "LDA": 14.3}, "what_explains_them_in_r²SCAN+rVV10": {"by_element": {"Ti": {"mean_bond_A": 1.932, "shortest_bond_A": 1.783, "coordination": 5.2, "largest_shift_A": 0.39, "mean_PBEsol_born_charge_along_a_b_c_e": [5.67, 5.59, 6.52]}, "Sc": {"mean_bond_A": 2.117, "shortest_bond_A": 2.098, "coordination": 6.0, "largest_shift_A": 0.03, "mean_PBEsol_born_charge_along_a_b_c_e": [4.26, 4.3, 5.9]}, "O": {"largest_shift_A": 0.2, "mean_PBEsol_born_charge_along_a_b_c_e": [-2.84, -2.81, -3.33]}, "Cl": {"largest_shift_A": 0.09, "mean_PBEsol_born_charge_along_a_b_c_e": [-1.32, -1.33, -1.61]}}, "framework's_bonds": {"ideal": 48, "lost": 0, "new": 0}, "valence_edge": {"over_the_mean_potential_at_the_oxygen_cores_eV": 122.68, "elements'_shares": {"O": 0.93, "Cl": 0.06}}, "conduction_edge": {"over_the_mean_potential_at_the_oxygen_cores_eV": 125.06, "elements'_shares": {"Ti": 0.93, "O": 0.06}}}, "changes": {"from": "rutile TiO₂, stress-free", "1000 over the mean static permittivity": {"r²SCAN+rVV10": 8.2, "PBEsol": 11.9, "LDA": 8.2, "methods_agree_on_the_sign": "yes"}, "the permittivity between fields of ±1 MV/cm along the most polarisable axis": {"r²SCAN+rVV10": -194.0, "PBEsol": -293.0, "LDA": -159.0, "methods_agree_on_the_sign": "yes"}, "the gap, in eV": {"r²SCAN+rVV10": 0.17, "PBEsol": 0.16, "LDA": 0.06, "HSE06": 0.15, "dielectric-dependent hybrid": 0.36, "methods_agree_on_the_sign": "yes"}}, "r²SCAN+rVV10_structure": {"cell_A": [[4.862, 4.866, 0.0], [4.543, -4.546, 0.0], [-4.703, -0.16, -6.042]], "fractional_positions": {"Ti": "0.3631 0.8989 0.7942; 0.0690 0.6048 0.2058; 0.8727 0.3612 0.7335; 0.6392 0.1277 0.2665; 0.9606 0.0005 0.9976; 0.8094 0.7400 0.5000; 0.4630 0.5029 0.0024", "Sc": "0.2580 0.2512 0.5000", "O": "0.3724 0.1897 0.7745; 0.3733 0.5870 0.7743; 0.0751 0.7504 0.5000; 0.0990 0.3127 0.2257; 0.0979 0.9152 0.2255; 0.1896 0.5032 0.0039; 0.8946 0.0672 0.7474; 0.8940 0.6805 0.7473; 0.5697 0.2488 0.5000; 0.9409 0.2510 0.5000; 0.6467 0.4332 0.2527; 0.3226 0.0146 0.0283; 0.6856 0.9992 0.9961; 0.6472 0.8198 0.2526; 0.7943 0.4863 0.9717", "Cl": "0.4621 0.7540 0.5000"}}, "notes_on_the_results": {"doubts": ["In r²SCAN+rVV10, PBEsol and the LDA a field of 1 MV/cm seems to switch the cell to another polarisation or form, which may even lie slightly lower, so the permittivity between the fields includes that jump, and may not be reversible.", "In r²SCAN+rVV10, PBEsol and the LDA the cell is polar, so its permittivity may be a frozen ferroelectric's, and far from that at room temperature."]}, "run_times": ["a search with the learned potential PET-MAD, 3 runs (24 atoms): 78 to 120 s each on 16 vCPUs (Intel Xeon).", "a search with the learned potential PET-MAD, 3 runs (24 atoms): 143 to 220 s each on 32 vCPUs (AMD EPYC, Intel Xeon).", "PBEsol relaxation in VASP, 15 runs (24 atoms): 56 to 464 s each on 16 vCPUs (AMD EPYC, Intel Xeon).", "PBEsol forces on displaced atoms in VASP, 13 runs (24 atoms): 752 to 1,807 s each on 16 vCPUs (AMD EPYC, Intel Xeon).", "r²SCAN+rVV10 relaxation in VASP, 4 runs (24 atoms): 320 to 1,274 s each on 16 vCPUs (AMD EPYC, Intel Xeon).", "PBEsol permittivity and Born charges by perturbation theory in VASP, 3 runs (24 atoms): 591 to 1,530 s each on 16 vCPUs (AMD EPYC, Intel Xeon).", "r²SCAN+rVV10 forces on displaced atoms in VASP, 10 runs (24 atoms): 638 to 1,510 s each on 16 vCPUs (AMD EPYC, Intel Xeon).", "r²SCAN+rVV10 relaxation under constant forces in VASP, 5 runs (24 atoms): 859 to 1,628 s each on 16 vCPUs (AMD EPYC, Intel Xeon).", "r²SCAN+rVV10 levels on a fine mesh in VASP (24 atoms): 586 s on 16 vCPUs (AMD EPYC).", "PBEsol relaxation under constant forces in VASP, 2 runs (24 atoms): 494 to 662 s each on 16 vCPUs (AMD EPYC, Intel Xeon).", "PBEsol levels on a fine mesh in VASP, 4 runs (24 atoms): 186 to 343 s each on 16 vCPUs (AMD EPYC, Intel Xeon).", "LDA relaxation in VASP, 3 runs (24 atoms): 171 to 497 s each on 16 vCPUs (AMD EPYC).", "LDA forces on displaced atoms in VASP, 6 runs (24 atoms): 120 to 859 s each on 16 vCPUs (AMD EPYC).", "LDA permittivity and Born charges by perturbation theory in VASP (24 atoms): 1,189 s on 16 vCPUs (AMD EPYC).", "LDA relaxation under constant forces in VASP, 2 runs (24 atoms): 552 to 763 s each on 16 vCPUs (AMD EPYC).", "LDA levels on a fine mesh in VASP (24 atoms): 264 s on 16 vCPUs (AMD EPYC).", "HSE06 single point in VASP, 3 runs (24 atoms): 451 to 629 s each on 32 vCPUs (AMD EPYC, Intel Xeon).", "dielectric-dependent hybrid single point in VASP (24 atoms): 647 s on 32 vCPUs (AMD EPYC)."]}